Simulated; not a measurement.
{"formula": "NiO2", "space_group": "P-3m1", "property": "doping limits", "method": {"name": "r²SCAN+rVV10 supercells of the charged native defects, at one k-point, corrected for their size, and set against HSE06's band edges", "program": "VASP 6.6.1, with our DFT code for the band edges and the permittivity, and pydefect 0.10.1 for the correction", "known_error": "Where two crystals' limits differed by 0.75 eV or more, the one with the lower value had reached the higher measured carrier density in 26 of 26 p-type pairs, mostly against three oxides, and 36 of 47 n-type ones, and in wide gaps the limits can be too hopeful by 0.7 eV or more."}, "notes": ["A limit is the Fermi level at which the first of these native defects costs nothing, and says nothing of whether a dopant dissolves or is shallow.", "The remaining notes are on the crystal's structure and ground state.", "The gap in r²SCAN+rVV10 is typically 20 to 30% too narrow, by our tests."], "structure": {"cell": {"a": 2.772, "c": 4.335}, "sites": [["Ni", "1a", 0, 0, 0], ["O", "2d", "1/3", "2/3", 0.2168]], "relaxed_in": "r²SCAN+rVV10", "starting_structure": "a guess, made by putting other elements into another crystal's structure, and relaxing or resizing it with learned potentials"}, "values": {"host_band_gap_eV": 2.48, "p_type_limit_above_valence_band_eV": 1.27, "n_type_limit_below_conduction_band_eV": -0.8, "growth_for_these_limits": "the only one that competing phases leave"}, "ground_state": {"method": "r²SCAN+rVV10", "program": "our DFT code", "energy_above_hull_meV_per_atom": 19, "magnetic_order": "none"}, "notes_on_the_results": {"notes": ["The limits are from vacancies of Ni and O; interstitial Ni and O; the antisites O on Ni and Ni on O. Net charges are in brackets, with any spin. With its electrons paired, each is taken at its usual charges, or, if it has none, at growing charges of both signs, up to one that is too great for it, and beyond 4 only as far as its ions' full charges lead. Unpaired electrons are tried where one of those states has a level for them. A listed state needn't be the defect's stable one anywhere in the gap, and at a high charge may include carriers that the host traps beside it. High spins are tried on an added Ni atom, but seldom on those around a defect. The supercell has 72 atoms, and its images lie 9.6 Å apart. There, at one mean-value k-point, away from Γ, VASP relaxed 66 defect structures with PBEsol, and then, with r²SCAN+rVV10, each defect's best at each charge that it held. A relaxation stops, often at its first step in the second functional, once it is predicted to gain under 4 meV more in the first or 8 meV in the second, and that gain is counted. One that runs out of steps may have up to 50 meV left. The size correction (after Kumagai and Oba) uses a static permittivity of 4.5 to 17.9 by axis.", "Aligned by the mean electrostatic potential, HSE06's valence-band top lies 0.80 eV below r²SCAN+rVV10's, and its conduction-band bottom 0.49 eV above r²SCAN+rVV10's, whose gap is 1.19 eV with the supercell's settings. In compounds of Ni, HSE06's gap may err either way, and the limits with it, which we haven't checked. The chemical potentials are bounded by the crystal's competing phases, calculated in our DFT code with r²SCAN+rVV10 at 0 K, and by O₂ at 1000 K and 1 bar, with free energies from CODATA and the NIST-JANAF tables. Any lower form of its own formula is ignored. These energies put the crystal 8 meV per atom above its competing phases of other formulas, which is within the functional's error, so it is taken as level with them, which narrows the chemical potentials' range or fixes them.", "p-type limit: 1.27 eV, counted from the valence-band top into the gap. With the Fermi level there, interstitial Ni (2+, spin 1) costs nothing. This is with chemical potentials, counted from the elements at 0 K, of −2.81 eV for Ni and 0.00 eV for O, in equilibrium with solid Ni₂O₃ (structure by analogy). By these energies the crystal can't form from O₂ at 1000 K and 1 bar (−1.10 eV for O). The limit depends on how stable solid Ni₂O₃ really is, for which only a predicted structure was used.", "In that growth, with the Fermi level at the valence-band top, the formation energies, in the order in which the donors would pin it, are −2.54 eV for interstitial Ni (2+, spin 1), −3.39 eV for interstitial Ni (4+), −0.06 eV for interstitial Ni (+, spin 1/2), 0.88 eV for Ni on O (2+, spin 1) and 2.32 eV for Ni on O (+, spin 1/2). Interstitial Ni (2+, spin 1) has 6 O at 2.01 Å and 2 Ni at 2.43 Å.", "n-type limit: −0.80 eV, counted from the conduction-band bottom into the gap, and so inside the band. Only with the Fermi level there would the Ni vacancy (4−) cost nothing. This is in the same growth. The limit depends on how stable solid Ni₂O₃ really is, for which only a predicted structure was used.", "In that growth, with the Fermi level at the conduction-band bottom, the formation energies, in the order in which the acceptors would pin it, are 3.19 eV for the Ni vacancy (4−), 4.40 eV for O on Ni (4−), 3.76 eV for the Ni vacancy (3−, spin 1/2), 3.94 eV for O on Ni (3−, spin 1/2), 2.90 eV for interstitial O (2−), 3.58 eV for the Ni vacancy (2−, spin 1), 4.06 eV for O on Ni (2−), 4.68 eV for Ni on O (2−), 2.34 eV for interstitial O (−, spin 1/2), 3.39 eV for Ni on O (−, spin 1/2), 3.89 eV for the Ni vacancy (−, spin 3/2) and 4.16 eV for O on Ni (−, spin 3/2). Where a defect costs more at a greater charge, by these energies it never takes that charge with the Fermi level in the gap. Around the Ni vacancy (4−), its 6 nearest O (at first 1.86 Å away) move about 0.15 Å outwards.", "The O vacancy (2+), the O vacancy (+), interstitial Ni (3+), O on Ni (2+) and O on Ni (+) are left out, since each doesn't hold that charge here, and takes electrons from the valence band or from distant atoms. O on Ni (6−), O on Ni (5−), Ni on O (4−) and Ni on O (3−) are left out, since each doesn't hold that charge here, and gives electrons to the conduction band or to distant atoms. Whether a defect holds a charge was tested only in PBEsol or r²SCAN, so a state that is left out might be held with the Fermi level between r²SCAN's band edge and HSE06's. The n-type limit lies beyond r²SCAN's own band edge, so such a state could pin the Fermi level sooner. A hole or an electron in a wide orbital that is made of a band's own states is taken to move with that band's edge from r²SCAN to HSE06. The formation energies above include that change, which is 0.49 eV for interstitial Ni (+, spin 1/2), 0.49 eV for the Ni vacancy (3−, spin 1/2), 0.98 eV for interstitial O (2−), 0.49 eV for interstitial O (−, spin 1/2), 0.98 eV for O on Ni (4−), 0.49 eV for O on Ni (3−, spin 1/2) and 0.98 eV for Ni on O (2−). Far inside a band, a charge state that wasn't calculated can form first. So may one that the defect doesn't hold at the band's edge. Such a limit can therefore be too hopeful, by up to about 1 eV.", "The remaining notes are on the crystal's structure and ground state.", "The crystal's relaxation began in space group C2/m with 3 atoms in the primitive cell, and ended within 0.03 Å of the higher symmetry of space group P-3m1."]}, "run_times": {"this_property": ["Our DFT code, r²SCAN single point, 2 runs (3 atoms): 4 s (288 k-points) and 8 s (1,296 k-points) on 4 vCPUs (AMD EPYC).", "Our DFT code, r²SCAN single point with band energies, 4 runs (3 atoms): from 4 s (288 k-points, bands at 54 k-points) to 8 s (288 k-points, bands at 518 k-points) on 4 vCPUs (AMD EPYC), summing to 23 s.", "Our DFT code, HSE06 single point with band energies (3 atoms, 600 k-points, bands at 7 k-points): 34 s on 16 vCPUs (AMD EPYC).", "Our DFT code, r²SCAN DFPT Γ-point phonons, permittivity and Born charges with their ground state (3 atoms, 726 k-points, 864-point k-mesh for the field's response in a reduced basis, 2,048-point k-mesh for the sum of the electric susceptibility): 57 s on 16 vCPUs (AMD EPYC).", "pydefect, finite-size charge corrections, 92 runs: 2 to 3 s each on 4 vCPUs (AMD EPYC), summing to 3.5 min.", "Its runs, timed or not, include those on the perfect crystal, and any on an element, but not those behind its hull of competing phases."]}}